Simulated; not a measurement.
{"formula": "Mg6In2Sn", "space_group": "P4_2/mnm", "property": "Bader charges", "method": {"name": "r²SCAN, with Bader's analysis of the density", "program": "our DFT code", "known_error": "In our tests on over 100 crystals, our DFT code's and VASP's mean charges of an element differed by 0.01 e in the median, and by about 0.3 e at most, in perchlorates, where our DFT code's match a calculation with all the electrons."}, "notes": ["Sites are numbered by element in the order of the structure's list, and are given only where an element's atoms differ by 0.05 e or more.", "A Bader charge is not an oxidation state: in a salt it's usually smaller, and in an alloy it also counts how the atoms share the space.", "Our own script averages the atoms' charges, and gives any maximum of the density on a bond between two like atoms of a non-metal or metalloid to those atoms.", "Electrons between the atoms, as in an electride, count as an atom's unless the density has a maximum there.", "The values leave out spin–orbit coupling."], "structure": {"cell": {"a": 9.515, "c": 4.534}, "sites": [["Mg", "4f", 0.347, 0.347, 0], ["Mg", "8i", 0.0104, 0.3326, 0], ["In", "4g", 0.3146, 0.6854, 0], ["Sn", "2a", 0, 0, 0]], "relaxed_in": "r²SCAN", "starting_structure": "a calculated one from the Alexandria database"}, "values": {"mean_charges_e": {"Mg": 1.06, "In": -2.29, "Sn": -1.78}, "charges_of_unlike_sites_e": {"Mg1": 1.29, "Mg2": 0.95}, "mean_basin_volumes_Å3": {"Mg": 11.9, "In": 46.2, "Sn": 41.3}}, "ground_state": {"method": "r²SCAN", "program": "our DFT code", "energy_above_hull_meV_per_atom": 80, "magnetic_order": "none"}, "run_times": {"this_property": ["Our DFT code, r²SCAN single point with Bader charges (18 atoms, 216 k-points): 20 s on 16 vCPUs (Intel Xeon)."]}}